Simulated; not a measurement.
{"formula": "Ca3AsCl3", "space_group": "Pm-3m", "property": "point defect", "of": {"defect": "As on Cl's site"}, "method": {"name": "r²SCAN+rVV10 supercell at one k-point, searched from several starting structures in PBEsol, corrected for its size, and set against HSE06's band edges", "program": "VASP 6.6.1, with our DFT code for the band edges and the permittivity, and pydefect 0.10.1 for the correction", "known_error": "This sort of defect wasn't checked systematically, but donors' levels deeper than 0.1 eV were 0.4 eV from measured ones on average, and anion vacancies' 0.6 eV; formation energies were 0.5 eV off for Schottky and Frenkel pairs, nearly all in halides, and a like calculation of neutral oxygen vacancies was 0.8 eV off."}, "notes": ["Charges from +2 to −2 were calculated, in a supercell of 56 atoms whose images lie 11.4 Å apart. There, at one k-point, VASP relaxed 16 defect structures with PBEsol, and then, with r²SCAN+rVV10, the best at each charge that the defect held. A relaxation stops, often at its first step in the second functional, once it is predicted to gain under 4 meV more in the first or 8 meV in the second, and that gain is counted. One that runs out of steps may have up to 50 meV left. The size correction (after Kumagai and Oba) uses a static permittivity of 9.4.", "Each charge's spin was chosen in PBEsol, at a k-point that splits degenerate levels, so a higher one may be the true one. Only the nearest neighbours are listed, so longer bonds may be left out. HSE06 often makes so wide a gap too narrow, by a few tenths of an eV or, in the widest, by over 2 eV, so levels may lie further from one edge or both than is given, and one just inside the true gap may be missed. The edges' error also passes into the formation energies of charged states, and of those with a shallow or localised carrier.", "The remaining notes are on the crystal's structure and ground state.", "The gap in r²SCAN+rVV10 is typically 20 to 30% too narrow, by our tests."], "values": {"host_band_gap_eV": 2.73, "stable_charges": [1, 0, -1, -2], "transition_levels": [{"charges": "+1/0", "above_valence_band_eV": 0.4, "below_conduction_band_eV": 2.33}, {"charges": "0/-1", "above_valence_band_eV": 0.81, "below_conduction_band_eV": 1.91}, {"charges": "-1/-2", "above_valence_band_eV": 1.96, "below_conduction_band_eV": 0.77}], "formation_energy_with_fermi_level_at_valence_band_top_eV": {"+2": 2.43, "+1": 1.66, "0": 2.06, "-1": 2.88, "-2": 4.84}, "formation_energy_with_fermi_level_in_mid_gap_eV": 1.51, "growth_for_these_energies": {"favours_the_defect": "most", "chemical_potentials_from_elements_at_0_K_eV": {"As": -0.15, "Cl": -3.01}, "in_equilibrium_with": ["solid CaAs from the Materials Project", "solid CaAsCl (structure by analogy)"]}, "opposite_growth": {"chemical_potentials_from_elements_at_0_K_eV": {"As": -3.86, "Cl": -4.21}, "in_equilibrium_with": ["elemental Ca", "solid CaCl₂ (structure by analogy)"], "adds_to_formation_energy_eV": 2.52}, "unpaired_electrons": {"+1": 1, "0": 2, "-1": 1, "-2": 0}, "capture_of_a_carrier": {"charge_before": 0, "captures": "electron", "zero_phonon_line_eV": 1.91, "relaxation_energy_eV": 0.47, "mean_phonon_energy_meV": 26, "huang_rhys_factor": 17.9, "classical_barrier_to_nonradiative_capture_eV": 1.11, "emission_peak_if_radiative_eV": 1.44, "emission_width_at_300_K_eV": 0.38}}, "structure": {"cell": {"a": 5.716}, "sites": [["Ca", "3c", 0, 0.5, 0.5], ["As", "1b", 0.5, 0.5, 0.5], ["Cl", "3d", 0.5, 0, 0]], "relaxed_in": "r²SCAN+rVV10", "starting_structure": "a calculated one from the Materials Project"}, "ground_state": {"method": "r²SCAN+rVV10", "program": "our DFT code", "energy_above_hull_meV_per_atom": 0, "magnetic_order": "none"}, "notes_on_the_results": {"notes": ["Aligned by the mean electrostatic potential, HSE06's valence-band top lies 0.29 eV below r²SCAN+rVV10's, and its conduction-band bottom 0.31 eV above r²SCAN+rVV10's, whose gap is 2.12 eV with the supercell's settings. Unless it is said below, a deep level stays put while those edges move, so its depth changes by that edge's shift.", "At a charge of −2, it has 4 Ca at 2.75 Å, where Cl had 4 Ca at 2.86 Å. At a charge of −1, with one unpaired electron and 88% of the atoms' spin on one As, it has 4 Ca at 2.85 Å, where Cl had 4 Ca at 2.86 Å. At a charge of 0, with two unpaired electrons and 66% of the atoms' spin on one As, it has 4 Ca at 2.93 Å, where Cl had 4 Ca at 2.86 Å. At a charge of +1, with one unpaired electron and 78% of the atoms' spin on one As, it has 1 As at 2.50 Å and 2 Ca at 2.81 Å, where Cl had 4 Ca at 2.86 Å, and lies 1.0 Å off the site.", "At a charge of +2 it or the atoms near it can rearrange, but the best such structure that was found misses being stable by 0.77 eV where it comes nearest: it has 1 As at 2.38 Å, 1 Cl at 2.62 Å and 2 Ca at 2.80 to 2.89 Å, where Cl had 4 Ca at 2.86 Å, and lies 1.6 Å off the site, and one Ca atom has moved 1.0 Å away from the defect's site.", "At a charge of 0 the defect can capture an electron from the conduction-band bottom, which frees 1.91 eV. The atoms then move, by 3.1 amu^½ Å in mass-weighted distance, and give 0.47 eV to phonons, so the emission peaks at 1.44 eV. Of that relaxation, 0.21 eV is the correction for the cell's size, mostly for the ions' polarisation beyond it. The motion and its forces are only those within the cell. By the forces that set off that motion, the phonons' mean energy is 26 meV, and so the Huang–Rhys factor is 18. That makes the band 0.26 eV wide at half its height in the cold, and 0.38 eV at 300 K. The two states' parabolas cross 1.1 eV up, which is the classical barrier to capture without light. Any error in HSE06's gap passes into these energies. Stiff modes rule the phonons' mean energy, so the Huang–Rhys factor is a lower bound. In our tests in GaN, this method's emission peaks were 0.15 to 0.9 eV too low.", "Cl₂ is taken as no richer than at 1000 K and 1 bar, and all else is at 0 K. With the Fermi level less than 0.31 eV below the conduction-band bottom its energy is below zero, so it would form until it had pushed the Fermi level back."]}, "run_times": {"this_property": ["Our DFT code, r²SCAN single point, 2 runs (7 atoms): 3 s (54 k-points) and 5 s (256 k-points) on 4 vCPUs (Intel Xeon).", "Our DFT code, r²SCAN single point with band energies, 3 runs (7 atoms): from 3 s (54 k-points, bands at 3 k-points) to 6 s (54 k-points, bands at 36 k-points) on 4 vCPUs (Intel Xeon), summing to 13 s.", "Our DFT code, HSE06 single point (7 atoms, 54 k-points): 40 s on 16 vCPUs (Intel Xeon).", "Our DFT code, r²SCAN DFPT Γ-point phonons, permittivity and Born charges with their ground state (7 atoms, 5×5×5 k-mesh, 6×6×6 k-mesh for the field's response in a reduced basis): 52 s on 16 vCPUs (Intel Xeon).", "pydefect, finite-size charge corrections, 18 runs: 2 to 3 s each on 4 vCPUs (AMD EPYC), summing to 41 s.", "Its runs, timed or not, include those on the perfect crystal, and any on an element, but not those behind its hull of competing phases."]}}